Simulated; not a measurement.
{"formula": "AcCrGeO6", "space_group": "P-31c", "property": "relaxed structure and formation energy", "method": {"name": "r²SCAN+U (U = 1 eV on Cr)", "program": "dft", "known_error": "On oxides and halides with a U in our tests, it missed measured formation enthalpies by 0.03 eV per atom and volumes by 1% on average."}, "notes": ["A learned potential took the relaxation's first steps, and DFT finished it. No distortion of lower symmetry was looked for, except any that an order of spins or orbitals brings, so the crystal may be unstable against one.", "The values with spin–orbit coupling rest on a further run, with no atom moved and the spins started along c. All the others leave it out.", "The hull is built from a list of measured and predicted phases of these elements, in the same method. Most of those were relaxed by a learned potential and then loosely by DFT, which in a few left the potential's cell as it was.", "The energies of the metals with a U, and of O₂, F₂ and Cl₂, each have a shift that is fitted to measured formation enthalpies.", "Our list of phases has no other structure of this formula, so none was compared.", "Actinium has no stable isotope, so this crystal is radioactive.", "r²SCAN+U can choose the wrong magnetic order, or give one to a crystal that really has none."], "caution": "Some of these results are doubtful; see the notes after them.", "structure": {"cell": {"a": 5.006, "c": 10.626}, "sites": [["Cr", "2c", "1/3", "2/3", 0.25], ["Ac", "2b", 0, 0, 0], ["Ge", "2d", "2/3", "1/3", 0.25], ["O", "12i", 0.0031, 0.399, 0.1491]], "relaxed_in": "r²SCAN+U (U = 1 eV on Cr)", "before_relaxation": {"source": "a calculated one from the Alexandria database", "space_group": "P-31c", "cell": {"a": 5.072, "c": 10.688}, "sites": [["Cr", "2c", "1/3", "2/3", 0.25], ["Ac", "2b", 0, 0, 0], ["Ge", "2d", "2/3", "1/3", 0.25], ["O", "12i", 0.0028, 0.3942, 0.1486]]}}, "values": {"formation_energy_eV_per_atom": -2.44, "energy_above_hull_meV_per_atom": 83, "band_gap_eV": 0.87, "gap_is_direct": false, "least_direct_gap_eV": 0.89, "density_g_per_cm3": 6.45, "volume_Å3_per_atom": 12.81, "magnetic_order": "ferromagnetic", "kind_of_order_is_decided_in_this_method": false, "net_moment_μB_per_formula_unit": 1.0, "formation_energy_with_spin_orbit_eV_per_atom": -2.438, "band_gap_with_spin_orbit_eV": 0.87, "dimensions_of_bonding": 3, "is_polar": false, "nearest_neighbours_Å": {"Cr–O": 1.86, "Ge–O": 1.88, "Ac–O": 2.54}, "neighbours": {"Cr": "6 O at 1.86 Å [CrO₆ octahedron, angles 79 to 103°]", "Ac": "6 O at 2.54 Å [AcO₆ octahedron, angles 85 to 95°; 6 more O at 3.41 Å]", "Ge": "6 O at 1.88 Å [GeO₆ octahedron, angles 78 to 103°]", "O": "1 Cr at 1.86 Å, 1 Ge at 1.88 Å (Cr–O–Ge 101°) and 1 Ac at 2.54 Å"}, "shortest_distances_of_other_pairs_Å": {"Cr–Ge": 2.89, "Cr–Ac": 3.93, "Ac–Ge": 3.93}, "lowest_mixture_of_other_formulas": [{"formula": "AcCrO4", "space_group": "P2_1/c", "share_of_atoms": 0.667, "formation_energy_eV_per_atom": -2.825, "structure_is_by_analogy": true}, {"formula": "GeO2", "space_group": "P4_2/mnm", "share_of_atoms": 0.333, "formation_energy_eV_per_atom": -1.917, "structure_is_from": "the Materials Project"}], "energy_above_that_mixture_meV_per_atom": 83}, "notes_on_the_results": {"notes": ["Through its 6 O, Cr shares edges with 3 Ge, and corners with 6 Ac. Through its 6 O, Ac shares corners with 6 Cr and 6 Ge. Through its 6 O, Ge shares edges with 3 Cr, and corners with 6 Ac.", "The formation energy is relative to Cr's fitted energy, fcc Ac, diamond Ge and O₂'s fitted energy.", "The magnetic order is undecided, since the lowest states are too close to rank with confidence.", "The gap depends on the order: in r²SCAN+U and on the same k-points, another state, with opposed spins and no net moment, has a gap that is 0.08 eV wider.", "Occupations of the d shells' natural orbitals, out of 1 for each spin, with U = 1 eV on Cr: Cr, majority 0.97, 0.47 × 2, 0.39 × 2 and minority 0.40 × 2, 0.27 × 2, 0.16.", "The electrons with a U may settle in several states, and this is the lowest that a search found in this cell.", "The band gap is indirect, from a point near k = (0.33, 0.3, 0.33) to a point near k = (0.66, −0.31, 0.38). At their nearest, the two edges' k-points lie 0.18 Å⁻¹ apart. Both edges of the gap belong to the majority spin. The least direct gap within one spin lies at a point near k = (0.63, −0.31, 0.45). Here k is in the reciprocal axes of the conventional cell.", "In our tests on oxides of tetravalent or pentavalent Cr, so narrow a gap in r²SCAN with a U was typically a quarter of HSE06's. So it may be several times too narrow, though the only one that we could set against measurement was too wide."]}, "run_times": {"relaxation_and_ground_state": ["The learned potential PET-OMat, first guess at the structure, which DFT may not use (18 atoms): 11 s on 4 vCPUs (AMD EPYC).", "r²SCAN+U single point, 10 runs (18 atoms): from 20 s (32 k-points, spin-polarised, light settings) to 67 s (75 k-points, spin-polarised, light settings) on 4 vCPUs (Intel Xeon), summing to 6.9 min.", "r²SCAN+U single point, 6 runs (spin-polarised): from 21 s (36 atoms, 54 k-points, light settings) to 65 s (36 atoms, 128 k-points) on 16 vCPUs, summing to 4.4 min.", "r²SCAN+U search for the lowest filling of the orbitals, 2 runs (18 atoms, 12 k-points, spin-polarised, light settings): 14 s to 4.7 min each on 4 vCPUs (Intel Xeon).", "r²SCAN+U relaxation (18 atoms, 108 k-points, spin-polarised, 6 steps): 72 s on 16 vCPUs (Intel Xeon).", "r²SCAN+U single point with band energies, 4 runs (18 atoms, spin-polarised): from 27 s (75 k-points, bands at 17 k-points) to 50 s (256 k-points, bands at 25 k-points) on 16 vCPUs (Intel Xeon), summing to 2.7 min.", "r²SCAN+U+SOC single point with band energies (18 atoms, 75 k-points, bands at 17 k-points): 4.5 min on 16 vCPUs (Intel Xeon).", "Together these used 4.2 vCPU-hours."]}}